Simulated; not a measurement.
{"formula": "NdZnSbO", "space_group": "P4/nmm", "property": "Raman spectrum", "method": {"name": "harmonic modes at Γ, from force constants, Born charges and Raman tensors by perturbation theory in r²SCAN, with Placzek's formula for a powder's areas at 532 nm and 300 K, off resonance", "program": "Our DFT code, with our own scripts for the modes, their symmetries and their areas", "known_error": "In our tests on 40 insulators, half of 110 measured Raman lines were met within 1.4%, and nine in ten within 7%."}, "notes": ["Strongest means of largest area. Widths aren't calculated, and a narrow line may stand taller.", "Only a few kinds of bond are examined in naming a mode's motion, so it may also stretch others.", "Our tests of these vibrations against measurement had no crystal with a partly filled 4f shell in the core.", "The values leave out spin–orbit coupling.", "The remaining notes are on the crystal's structure and ground state.", "Nd is calculated as trivalent, with its 4f electrons held in the core, so their moment and levels are left out. Its PAW file is pslibrary's, regenerated with an added f projector that was set by agreement with VASP.", "The ground state's band edges weren't searched for again with spin–orbit coupling, so its gap with that may be too wide. The ground state's two gaps alone don't show whether spin–orbit coupling has inverted the bands.", "With spin–orbit coupling a gap in r²SCAN is usually too narrow, unless the bands are inverted, so it needn't be nearer the real one than the gap without.", "The ground state's values with spin–orbit coupling are our DFT code's without it, plus the changes that VASP finds in r²SCAN, since our DFT code can't add it with our PAW files that hold 4f electrons in the core."], "caution": "Some of these results are doubtful; see the notes after them.", "structure": {"origin_choice": 2, "cell": {"a": 4.171, "c": 9.57}, "sites": [["Nd", "2c", 0.25, 0.25, 0.3829], ["Zn", "2a", 0.75, 0.25, 0], ["Sb", "2c", 0.25, 0.25, 0.8191], ["O", "2b", 0.75, 0.25, 0.5]], "relaxed_in": "r²SCAN", "starting_structure": "a calculated one from the Materials Project"}, "values": {"lines_allowed_by_symmetry": 8, "strongest_line_cm-1": null, "strongest_line_percent_of_area": null, "strongest_line_efficiency_1e-9_per_cm_per_sr": null, "total_efficiency_1e-9_per_cm_per_sr": null, "lines": [{"frequency_cm-1": 57, "symmetry": "Eg", "area_percent_of_strongest": null, "kinetic_energy_and_motion": "Sb 69%, Zn 28%"}, {"frequency_cm-1": 120, "symmetry": "B1g", "area_percent_of_strongest": null, "kinetic_energy_and_motion": "Zn 100%"}, {"frequency_cm-1": 124, "symmetry": "Eg", "area_percent_of_strongest": null, "kinetic_energy_and_motion": "Nd 96%"}, {"frequency_cm-1": 147, "symmetry": "A1g", "area_percent_of_strongest": null, "kinetic_energy_and_motion": "Sb 93%"}, {"frequency_cm-1": 157, "symmetry": "Eg", "area_percent_of_strongest": null, "kinetic_energy_and_motion": "Zn 70%, Sb 30%"}, {"frequency_cm-1": 171, "symmetry": "A1g", "area_percent_of_strongest": null, "kinetic_energy_and_motion": "Nd 93%"}, {"frequency_cm-1": 334, "symmetry": "B1g", "area_percent_of_strongest": null, "kinetic_energy_and_motion": "O 100%; stretches Nd–O"}, {"frequency_cm-1": 441, "symmetry": "Eg", "area_percent_of_strongest": null, "kinetic_energy_and_motion": "O 100%; stretches Nd–O"}], "optical_modes_by_where_symmetry_allows_them": {"Raman": "2A1g + 2B1g + 4Eg", "infrared": "3A2u + 3Eu"}, "mean_electronic_permittivity": 10.35}, "ground_state": {"method": "r²SCAN", "program": "our DFT code", "energy_above_hull_meV_per_atom": 0, "magnetic_order_without_4f_moments": "none"}, "notes_on_the_results": {"notes": ["In r²SCAN the least direct gap is only 0.46 eV, under our limit of 0.7 eV, below which a response of third order depends strongly on the gap, and may not be converged.", "The program's own bound on the numerical error of the Raman tensors, in r²SCAN, stayed over a quarter of their largest entry on the meshes that were tried. That happens where the bands are light and the gap is narrow, and here the gap on the k-mesh is about 0.5 eV. So the lines' areas are unsettled, and nothing that rests on them counts as a value.", "By the unsettled areas, the line of largest area, at 57 cm⁻¹ and of symmetry Eg, has an efficiency of 1322 × 10⁻⁹ per cm and steradian, and 43% of the area of all the lines. Together, they have 3101 × 10⁻⁹ per cm and steradian.", "The line at 147 cm⁻¹ is 81% as strong as the strongest, so a small error could make them change places.", "The Raman tensors hadn't settled with the k-points and the real-space grids. Our DFT code bounds their error by 63% of the largest entry, and a strength goes as their square.", "With a least direct gap of only 0.46 eV in r²SCAN, the Raman strengths are rough, and in our test a gap of 1.2 eV gave ZnO the wrong strongest line. They grow fast as a gap narrows, so any error in the gap shows in them, and a laser of 2.33 eV that is near the real gap, or above it, gives other strengths, by resonance.", "A separate calculation of its harmonic spectrum, by frozen waves, found no imaginary mode at its own wavevectors.", "The remaining notes are on the crystal's structure and ground state.", "Without spin–orbit coupling, a narrow gap in r²SCAN of a compound of Sb, Te, Hg or Tl can be too wide as well as too narrow."]}, "run_times": {"this_property": ["Our DFT code, r²SCAN DFPT Γ-point phonons, permittivity and Born charges with their ground state (8 atoms, 256 k-points, 1,024-point k-mesh for the field's response in a reduced basis, 2,048-point k-mesh for the sum of the electric susceptibility): 3.3 min on 16 vCPUs (AMD EPYC).", "Our DFT code, r²SCAN DFPT Raman tensors and χ⁽²⁾ with their ground state, 2 runs (8 atoms, 1,176-point non-uniform k-mesh for the field's response in a reduced basis): 7.2 min (256 k-points) and 11 min (108 k-points) on 16 vCPUs.", "Together these used 5.7 vCPU-hours."]}}